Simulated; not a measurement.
{"formula": "HgBeTe2", "space_group": "I-42d", "property": "Bader charges", "method": {"name": "r²SCAN+rVV10, with Bader's analysis of the density", "program": "our DFT code", "known_error": "In our tests on over 100 crystals, our DFT code's and VASP's mean charges of an element differed by 0.01 e in the median, and by about 0.3 e at most, in perchlorates, where our DFT code's match a calculation with all the electrons."}, "notes": ["A Bader charge is not an oxidation state: in a salt it's usually smaller, and in an alloy it also counts how the atoms share the space.", "Our own script averages the atoms' charges, and gives any maximum of the density on a bond between two like atoms of a non-metal or metalloid to those atoms.", "The values leave out spin–orbit coupling.", "The remaining notes are on the crystal's structure and ground state.", "The gap in r²SCAN+rVV10 is typically 20 to 30% too narrow, by our tests.", "With spin–orbit coupling a gap in r²SCAN+rVV10 is usually too narrow, so it needn't be nearer the real one than the gap without."], "structure": {"cell": {"a": 6.126, "c": 11.809}, "sites": [["Hg", "4a", 0, 0, 0], ["Be", "4b", 0, 0, 0.5], ["Te", "8d", 0.302, 0.25, 0.125]], "relaxed_in": "r²SCAN+rVV10", "starting_structure": "a calculated one from the Alexandria database"}, "values": {"mean_charges_e": {"Hg": 0.17, "Be": 1.55, "Te": -0.86}, "mean_basin_volumes_Å3": {"Hg": 28.2, "Be": 3.1, "Te": 39.8}}, "ground_state": {"method": "r²SCAN+rVV10", "program": "our DFT code", "energy_above_hull_meV_per_atom": 13, "magnetic_order": "none"}, "run_times": {"this_property": ["Our DFT code, r²SCAN+rVV10 single point with Bader charges (8 atoms, 200 k-points): 35 s on 4 vCPUs (AMD EPYC)."]}}